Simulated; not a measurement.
{"formula": "La3ThPa2N6", "space_group": "C2/m", "property": "electric field gradients and quadrupole couplings", "method": {"name": "r²SCAN", "program": "dft", "known_error": "In our tests on 74 crystals, 83 quadrupole couplings of various elements lay typically 10% from the measured ones, and within 25% four times in five, though small ones can be far off."}, "notes": ["The gradients are for atoms at rest. Vzz is the tensor's principal value of largest size. A coupling is the size of eQVzz/h, for the isotope's tabulated quadrupole moment Q (Stone, IAEA, INDC(NDS)-0833, 2021). A site's number counts its element's sites in the structure's order.", "Spin–orbit coupling is left out, which can move the gradients at and beside Th and Pa. In our tests it moved some heavy elements' by next to nothing, and Bi's in Bi₂Se₃ by over half.", "We haven't compared a gradient at Th with measurement, so the known error doesn't cover it.", "The remaining notes are on the crystal's structure and ground state.", "Few compounds of Pa have been made, so a missing competing phase is likelier than usual.", "DFT can miss strong correlation in the 5f bands of protactinium, so the real states at the Fermi level may be quite different."], "caution": "Some of these results are doubtful; see the notes after them.", "values": {"sites": {"La1": {"Vzz_1e21_V_per_m2": -13.3, "asymmetry": 0.08, "isotope": "139La", "quadrupole_coupling_size_MHz": 66.4, "highest_NQR_line_MHz": 14.2}, "La2": {"Vzz_1e21_V_per_m2": -11.2, "asymmetry": 0.08, "isotope": "139La", "quadrupole_coupling_size_MHz": 56.0, "highest_NQR_line_MHz": 12.0}, "Th": {"Vzz_1e21_V_per_m2": 41.3, "asymmetry": 0.05, "isotope": "229Th", "quadrupole_coupling_size_MHz": 3108, "highest_NQR_line_MHz": 932}, "Pa": {"Vzz_1e21_V_per_m2": null}, "N1": {"Vzz_1e21_V_per_m2": 0.6, "asymmetry": 0.37, "Vzz_axis": "at 56° to its shortest bond (to Pa)", "isotope": "14N", "quadrupole_coupling_size_MHz": 0.298, "highest_NQR_line_MHz": 0.251}, "N2": {"Vzz_1e21_V_per_m2": 0.56, "asymmetry": 0.37, "Vzz_axis": "at 54° to its shortest bond (to Pa)", "isotope": "14N", "quadrupole_coupling_size_MHz": 0.279, "highest_NQR_line_MHz": 0.235}}}, "structure": {"cell": {"a": 6.278, "b": 10.865, "c": 6.353, "beta": 109.22}, "sites": [["La", "2a", 0, 0, 0], ["La", "4g", 0, 0.3336, 0], ["Th", "2d", 0, 0.5, 0.5], ["Pa", "4h", 0, 0.1667, 0.5], ["N", "4i", 0.2169, 0, 0.702], ["N", "8j", 0.2433, 0.3249, 0.7048]], "relaxed_in": "r²SCAN", "starting_structure": "a calculated one from the Alexandria database"}, "ground_state": {"method": "r²SCAN", "program": "dft", "energy_above_hull_meV_per_atom": 0, "magnetic_order": "none"}, "notes_on_the_results": {"notes": ["In 10²¹ V/m², Vzz comes out as +34.9 (asymmetry 0.04) at Pa. That isn't given as a value, since the f shell may be partly filled, and this calculation can't be relied on for which of its orbitals are filled.", "By Löwdin's projections, N1's p orbital along the axis of Vzz holds 1.33 electrons, and the two across it 1.35 each on average; N2's p orbital along the axis of Vzz holds 1.34 electrons, and the two across it 1.35 each on average. These counts move charge from anions to cations, so they compare only between sites with like neighbours, and to about 0.03 electron. In our tests an imbalance of under 0.2 electron followed the gradient poorly.", "At La1, La2 and Th, a coarser mesh of k-points may change the gradient by up to a quarter, or by 0.04 × 10²¹ V/m² where it is small."]}, "run_times": {"this_property": ["r²SCAN single point with electric field gradients, 2 runs (12 atoms): 33 s (8×8×8 k-mesh) and 60 s (10×10×10 k-mesh) on 16 vCPUs (Intel Xeon).", "r²SCAN single point (12 atoms, 8×8×8 k-mesh): 51 s on 16 vCPUs (Intel Xeon).", "Together these used 38 vCPU-minutes."]}}